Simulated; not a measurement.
{"formula": "La2Y3Si4", "space_group": "P2_1/c", "property": "surface energy and work function", "of": {"face": "(0 0 1)", "termination": "half a plane of Y, with La at 0.60 Å beneath it as cut"}, "method": {"name": "r²SCAN on a slab", "program": "dft", "known_error": "In our r²SCAN tests on four faces of Fe and Ni, work functions were 0.25 to 1.0 eV too low, and Fe's mean surface energy matched measurement; other magnets' are untested."}, "notes": ["The slab was started in the crystal's magnetic order, and no other was tried at the face.", "The surface stress is rough: in our test on one face of a metal, it went from 0.8 to 1.9 N/m with the mesh and the thickness.", "The cut leaves half of one plane on each side, and a face that ends in a whole plane can have very different values.", "The slab is bare and stoichiometric. A learned potential (PET-OMat) chose its cut and starting positions, from which r²SCAN relaxed it. A reconstruction may have been missed, and no other thickness was tried."], "caution": "The crystal's structure or ground state is in some doubt; see the notes after the results.", "values": {"surface_energy_J_per_m2": 1.05, "work_function_eV": 3.01, "tensile_surface_stress_averaged_over_directions_N_per_m": 0.5, "outer_atoms_move_out_from_slab_middle_A": {"Y": -0.17}}, "structure": {"cell": {"a": 7.834, "b": 7.899, "c": 7.604, "beta": 106.78}, "sites": [["La", "4e", 0.302, 0.1761, 0.4176], ["Y", "2a", 0, 0, 0], ["Y", "4e", 0.2542, 0.6791, 0.2448], ["Si", "4e", 0.0054, 0.1201, 0.6255], ["Si", "4e", 0.4215, 0.5306, 0.6185]], "relaxed_in": "r²SCAN", "starting_structure": "a calculated one from the Alexandria database", "slab": {"atoms": 72, "thickness_A": 14.6, "surface_cell": {"a": 7.9, "b": 15.67, "gamma": 90.0}}}, "ground_state": {"method": "r²SCAN", "program": "dft", "energy_above_hull_meV_per_atom": 0, "magnetic_order": "ferromagnetic", "kind_of_order_is_decided_in_this_method": false}, "notes_on_the_results": {"notes": ["The cut breaks 11.3 Y–Si (3.00 to 3.17 Å), 9.7 La–Y (3.64 to 3.85 Å), 6.5 La–Si (3.20 Å), 4.8 La–La (3.98 to 4.09 Å), 3.2 Si–Si (2.50 to 2.68 Å) and 3.2 Y–Y (3.42 to 3.46 Å) bonds per nm², besides 3.2 La–Si (3.75 Å) contacts, for the two new faces together.", "Another cut of this face gives 1.05 J/m², as the mean of its two sides.", "The remaining notes are on the crystal's structure and ground state.", "The magnetic order is undecided, since the lowest states are too close to rank with confidence. DFT often gives a metal weak moments that the real one lacks, so this one's may not be real."]}, "run_times": {"this_property": ["The learned potential PET-OMat, first guess at the structure, which DFT may not use (18 atoms): 8 s on 4 vCPUs (Intel Xeon).", "The learned potential PET-OMat, screening and relaxations of candidate slabs, 3 runs (at most 96 atoms): from 49 s (1 face) to 2.8 min (15 faces) on 16 vCPUs, summing to 4.8 min.", "r²SCAN relaxation in a fixed cell, 5 runs (spin-polarised, cell with vacuum, 5 steps): from 2.0 min (36 atoms, 25 k-points) to 7.7 min (72 atoms, 15 k-points) on 16 vCPUs, summing to 23 min.", "r²SCAN single point, 8 runs (spin-polarised): from 1.8 min (18 atoms, 441 k-points) to 7.8 min (72 atoms, 28 k-points, cell with vacuum) on 16 vCPUs (AMD EPYC), summing to 31 min.", "Together these used 15 vCPU-hours.", "These runs were for 4 cuts of its faces together."]}}